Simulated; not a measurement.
{"formula": "EuPdCd", "space_group": "Pnma", "property": "relaxed structure and formation energy", "method": {"name": "r²SCAN", "program": "our DFT code", "known_error": "On alloys and other crystals with few anions or none in our tests, it missed measured formation enthalpies by 0.05 eV per atom and volumes by 1.5% on average. Its competing phases and elements may have used any of our builds. Put on one zero, their energies agreed within 0.13 meV per atom in nine of ten, but about one magnetic run in fifty ended in another state."}, "notes": ["A learned potential took the relaxation's first steps, and DFT finished it. No distortion of lower symmetry was looked for, except any that an order of spins or orbitals brings, so the crystal may be unstable against one.", "The hull is built from a list of measured and predicted phases of these elements, in the same method. Most of those were relaxed by a learned potential and then loosely by DFT, which in a few left the potential's cell as it was.", "In our tests the cohesive energies of 22 transition metals missed by 0.4 eV per atom on average, and a compound carries its elements' errors in proportion.", "The states at the Fermi level are averaged over about 0.1 eV.", "r²SCAN puts Eu's filled 4f levels too high, which narrows the gap of a compound of divalent Eu or closes it, and its volume can be 5% too small.", "r²SCAN can choose the wrong magnetic order in a metal."], "caution": "Some of these results are doubtful; see the notes after them.", "structure": {"cell": {"a": 7.41, "b": 4.372, "c": 8.645}, "sites": [["Eu", "4c", 0.0361, 0.25, 0.181], ["Pd", "4c", 0.2609, 0.25, 0.8725], ["Cd", "4c", 0.1402, 0.25, 0.5619]], "relaxed_in": "r²SCAN", "before_relaxation": {"source": "a measured one from the Crystallography Open Database", "space_group": "Pnma", "cell": {"a": 7.459, "b": 4.398, "c": 8.637}, "sites": [["Eu", "4c", 0.033, 0.25, 0.1803], ["Pd", "4c", 0.2651, 0.25, 0.8727], ["Cd", "4c", 0.1403, 0.25, 0.5628]]}}, "values": {"formation_energy_eV_per_atom": -0.648, "energy_above_hull_meV_per_atom": 0, "cohesive_energy_eV_per_atom": 3.1, "band_gap_eV": 0.0, "states_at_fermi_level_per_eV_per_atom": 0.59, "unenhanced_sommerfeld_coefficient_mJ_per_K2_per_mol_of_atoms": 1.4, "density_g_per_cm3": 8.79, "volume_Å3_per_atom": 23.34, "magnetic_order": "ferromagnetic", "kind_of_order_is_decided_in_this_method": true, "net_moment_μB_per_formula_unit": 7.08, "dimensions_of_bonding": 3, "is_polar": false, "nearest_neighbours_Å": {"Pd–Cd": 2.83, "Eu–Pd": 3.13}, "neighbours": {"Eu": "5 Pd (2 at 3.13 and 3 at 3.14 Å), 6 Cd (3 at 3.38, 2 at 3.40 and 1 at 3.61 Å) and 4 Eu (2 at 3.85 and 2 at 3.89 Å)", "Pd": "4 Cd (3 at 2.83 and 1 at 2.87 Å) and 5 Eu (2 at 3.13 and 3 at 3.14 Å)", "Cd": "4 Pd (3 at 2.83 and 1 at 2.87 Å), 2 Cd at 3.20 Å and 6 Eu (3 at 3.38, 2 at 3.40 and 1 at 3.61 Å) [distorted cuboctahedron]"}, "lowest_mixture_of_other_formulas": [{"formula": "Eu2Pd2Cd", "space_group": "Immm", "share_of_atoms": 0.556, "formation_energy_eV_per_atom": -0.673, "structure_is_by_analogy": true}, {"formula": "EuPdCd2", "space_group": "Cmcm", "share_of_atoms": 0.444, "formation_energy_eV_per_atom": -0.554, "structure_is_by_analogy": true}], "energy_above_that_mixture_meV_per_atom": -28}, "measured": ["Measured at an unlisted temperature: a = 7.459 Å, b = 4.398 Å and c = 8.637 Å (Zeitschrift für Naturforschung B 57, 275, 2002; COD 7222758). The relaxed volume is 1.1% smaller. In the measured cell, the relaxed fractional coordinates put every atom within 0.04 Å of its measured place.", "Measured: volume 23.61 Å³/atom (diffraction)."], "repeats": [{"of": "relaxation and ground state", "report": ["VASP relaxed EuPdCd again in r²SCAN, from our DFT code's structure but with its own starting spins, with VASP's own PAW files and energies of the elements. Our DFT code's values are in brackets.", "It has space group Pnma, with a = 7.411 Å (7.410 Å), b = 4.346 Å (4.372 Å), c = 8.667 Å (8.645 Å), and no atom shifted by more than 0.012 Å within the cell.", "Formation energy: −0.653 eV per atom (−0.648).", "Volume: 23.26 Å³ per atom (23.34).", "Gap: 0.00 eV (0.00).", "Net moment: 7.06 μB per formula unit (7.08).", "Largest site moment: 6.79 μB (6.81).", "Magnetism: undecided, since the lowest states are too close to rank with confidence. One has opposed spins and no net moment, and the results here are for another, which is ferromagnetic, with a net moment of 7.06 μB per formula unit (μ₀M = 1.179 T). The moments within atomic spheres, whose radii are about 0.4 of each atom's shortest bond and so grow with it, are Eu 6.79, Pd −0.04 μB.", "This is the lowest state found from 12 collinear starts. On the structure relaxed from parallel spins, rougher runs with fewer k-points give the states these energies in meV per Eu, by the share of Eu–Eu pairs that are opposed: parallel, 0; none at 3.85 Å and half at 3.89 Å, +2.2; none at 3.85 Å and all at 3.89 Å, +5.9; half at 3.85 Å and half at 3.89 Å, +7.1; all at 3.85 Å and half at 3.89 Å, +9.4. With each relaxed and with the full k-points, the best other state lies 3.5 meV per Eu higher. The list leaves out further states, from +7.2 up."], "run_times": {"this_calculation": ["The learned potential PET-OMat, finite-difference Hessian to precondition DFT's relaxation, 3 runs: from 11 s (12 atoms) to 15 s (24 atoms) on 4 vCPUs (AMD EPYC), summing to 37 s."]}}], "notes_on_the_results": {"notes": ["The formation energy is relative to distorted bcc Eu (antiferromagnetic in r²SCAN), fcc Pd (ferromagnetic in r²SCAN, unlike the real metal; the moments lower that metal by about 10 meV per Pd atom) and hcp Cd.", "Learned potentials relaxed some other structures of this formula and put them higher, and DFT didn't calculate them, so one may still be lower. The nearest is in space group P-62m, and is estimated to lie about 10 meV per atom higher.", "The relaxed crystal is itself among the listed phases, one from the Materials Project, and the Materials Project or the COD lists a sample in its space group."]}, "run_times": {"relaxation_and_ground_state": ["Our DFT code, r²SCAN single point (12 atoms, 45 k-points, spin-polarised): 29 s on 4 vCPUs (AMD EPYC).", "Our DFT code, r²SCAN single point, 18 runs (spin-polarised): from 15 s (12 atoms, 168 k-points, light settings) to 75 s (24 atoms, 180 k-points) on 16 vCPUs (AMD EPYC), summing to 11 min.", "Our DFT code, r²SCAN relaxation (12 atoms, 144 k-points, spin-polarised, 4 steps): 30 s on 16 vCPUs (AMD EPYC).", "Our DFT code, r²SCAN single point with band energies (12 atoms, 360 k-points, bands at 170 k-points, spin-polarised): 63 s on 16 vCPUs (AMD EPYC).", "Together these used 3.4 vCPU-hours."]}}